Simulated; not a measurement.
{"formula": "HfVO4", "space_group": "P2/c", "property": "quasiparticle band gap", "method": {"name": "G₀W₀ from r²SCAN, without phonons or spin–orbit coupling, but for the values that name the coupling", "program": "VASP 6.6.1", "known_error": "In our tests on 16 magnetic insulators of 3d metals, G₀W₀ from r²SCAN missed the measured gap, mostly an optical one, by 0.35 eV on average and by 1.1 at worst, and was usually too narrow."}, "notes": ["The d orbitals of V are filled as in the ground state, but neither r²SCAN nor G₀W₀ has a U.", "Whether the gap is direct is judged in the zone of the magnetic cell, which is twice as large as the crystal's primitive cell and folds its bands.", "VASP gives the quasiparticle levels, in the ground state's magnetic order, and our own scripts extrapolate them in k-points and basis and interpolate them between k-points.", "The remaining notes are on the crystal's structure and ground state.", "r²SCAN+U can choose the wrong magnetic order, or give one to a crystal that really has none.", "A U can give moments to a compound with one d electron that really has none, as it does the metal SrVO₃, and VO₂, whose ions really pair."], "structure": {"cell": {"a": 4.852, "b": 5.116, "c": 5.002, "beta": 96.78}, "sites": [["Hf", "2e", 0, 0.2389, 0.25], ["V", "2f", 0.5, 0.6985, 0.25], ["O", "4g", 0.2365, 0.0789, 0.5948], ["O", "4g", 0.2527, 0.4359, 0.9822]], "relaxed_in": "r²SCAN+U (U = 1 eV on V)", "starting_structure": "a calculated one from the Alexandria database"}, "values": {"band_gap_eV": 1.84, "gap_type": "indirect, but nearly direct", "least_direct_gap_eV": 1.97, "numerical_error_eV": 0.2, "band_gap_with_spin_orbit_eV": 1.84, "band_gap_in_r²SCAN_eV": 0.68, "quasiparticle_weight_at_valence_top": 0.71, "quasiparticle_weight_at_conduction_bottom": 0.7}, "ground_state": {"method": "r²SCAN+U", "program": "our DFT code", "energy_above_hull_meV_per_atom": 13, "band_gap_eV": 1.18, "band_gap_with_spin_orbit_eV": 1.18, "magnetic_order": "antiferromagnetic"}, "notes_on_the_results": {"notes": ["By their charge within the atoms' spheres, the states at the top are 67% V d and 18% O p, and those at the bottom 75% V d. In these runs r²SCAN's own gap is 0.68 eV. The electrons' permittivity ε∞, in the RPA on r²SCAN's orbitals, is 5.7 on the finest mesh. The quasiparticles' weights Z are 0.71 at the top and 0.70 at the bottom.", "Convergence: meshes of 8 and 12 k-points, with the screening and the empty bands cut off at 100 eV, put the two edge states 1.82 eV apart. Extrapolating the mesh changes that by +0.01 eV, and extrapolating the basis by +0.01 eV. These steps are numerical, and only their sum is G₀W₀'s gap. The basis's effect was found on a coarse mesh, in the chemical cell with parallel spins, with cutoffs of up to 400 eV, and carried to these states by a fit on their orbitals. The gap's numerical error is about ±0.20 eV, mostly from the basis.", "With spin–orbit coupling and the spins along c, the gap is 1.84 eV. The shifts are those of like states in PBEsol+U, at the edges' k-points and others near them in energy. They are found in a fixed potential, so any reordering of the d orbitals is left out. Self-consistent r²SCAN+U was tried first, but didn't finish, or didn't reach this state or find its like levels."]}, "run_times": {"this_property": ["Our DFT code, r²SCAN+U single point with band energies (24 atoms, 160 k-points, bands at 4 k-points, spin-polarised): 34 s on 16 vCPUs (AMD EPYC)."]}}